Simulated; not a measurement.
{"formula": "Bi2Te3", "space_group": "R-3m", "property": "the optical frequencies, with the atoms that move in each", "method": {"name": "lattice dynamics at Γ, starting from the crystal as relaxed in OFR2", "program": "VASP 6.6.1", "run_in": "OFR2", "as_run": ["VASP calculated the vibrations at Γ from displacements in OFR2, for the relaxed crystal."], "in_general": "The harmonic frequencies at the zone centre of the primitive cell are calculated in the ground state's own method and magnetic order, for a metal or an insulator. They leave out the longitudinal shift, anharmonicity and the rest of the zone, so they can't show that a crystal is stable. Against 15 or more crystals' measurements, r²SCAN's and HSE06's highest frequency was typically 2 or 3% off, more if soft. Our DFT code gives the force constants, or VASP the forces on displaced atoms, from which our own scripts take them. The scripts impose the crystal's symmetry and the acoustic sum rule, and find the modes."}, "notes": ["VASP calculated the vibrations at Γ from displacements in OFR2, for the relaxed crystal."], "structure": {"cell": {"a": 4.372, "c": 31.583}, "sites": [["Bi", "6c", 0, 0, 0.3975], ["Te", "3a", 0, 0, 0], ["Te", "6c", 0, 0, 0.2152]], "relaxed_in": "OFR2", "starting_structure": "a measured one from the Crystallography Open Database"}, "values": {"lowest_optical_vibration_at_Γ_in_cm⁻¹": 38, "highest_vibration_at_Γ_without_the_longitudinal_shift_in_cm⁻¹": 144}, "notes_on_the_results": {"notes": ["Optical vibrations at Γ in cm⁻¹, each with the element that has the largest share of its kinetic energy: 38 (×2, 71% Bi), 58 (53% Bi), 68 (×2, 57% Te), 102 (×2, 96% Te), 109 (×2, 71% Te), 110 (96% Te), 136 (56% Te), 144 (53% Te). In a polar crystal these are the transverse frequencies.", "Each element's frequency in cm⁻¹, if one of its atoms moved in every primitive cell, all in step, with the other atoms held, as a root mean square over sites and directions: Bi 76 and Te 93. The root mean square of all the frequencies at Γ, with the three acoustic ones as zero, is 86 cm⁻¹."]}, "run_times": {"this_calculation": ["VASP, OFR2 forces in one displaced cell for Γ phonons, 10 runs (5 atoms): from 3.5 min (338 k-points) to 8.8 min (968 k-points) on 16 vCPUs, summing to 54 min."]}}